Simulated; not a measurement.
{"formula": "K4CdZnGe2", "space_group": "C2/m", "property": "relaxed structure and formation energy", "method": {"name": "r²SCAN", "program": "dft", "known_error": "On alloys and other crystals with few anions or none in our tests, it missed measured formation enthalpies by 0.05 eV per atom and volumes by 1.5% on average. Its competing phases and elements may have used any of our builds. Put on one zero, their energies agreed within 0.13 meV per atom in nine of ten, but about one magnetic run in fifty ended in another state."}, "notes": ["A learned potential took the relaxation's first steps, and DFT finished it. No distortion of lower symmetry was looked for, except any that an order of spins or orbitals brings, so the crystal may be unstable against one.", "The hull is built from a list of measured and predicted phases of these elements, in the same method. Most of those were relaxed by a learned potential and then loosely by DFT, which in a few left the potential's cell as it was.", "Our list of phases has no other structure of this formula, so none was compared."], "caution": "Some of these results are doubtful; see the notes after them.", "structure": {"cell": {"a": 7.998, "b": 10.484, "c": 6.16, "beta": 91.17}, "sites": [["K", "8j", 0.1403, 0.3301, 0.7487], ["Cd", "2a", 0, 0, 0], ["Zn", "2c", 0, 0, 0.5], ["Ge", "4i", 0.2463, 0, 0.734]], "relaxed_in": "r²SCAN", "before_relaxation": {"source": "a calculated one from the Open Quantum Materials Database", "space_group": "C2/m", "cell": {"a": 7.996, "b": 10.534, "c": 6.226, "beta": 90.8}, "sites": [["K", "8j", 0.1421, 0.3285, 0.7485], ["Cd", "2a", 0, 0, 0], ["Zn", "2c", 0, 0, 0.5], ["Ge", "4i", 0.2512, 0, 0.7331]]}}, "values": {"formation_energy_eV_per_atom": -0.208, "energy_above_hull_meV_per_atom": 2, "cohesive_energy_eV_per_atom": 1.92, "band_gap_eV": 0.37, "gap_is_direct": false, "least_direct_gap_eV": 0.66, "density_g_per_cm3": 3.08, "volume_Å3_per_atom": 32.28, "magnetic_order": "none", "dimensions_of_bonding": 3, "is_polar": false, "nearest_neighbours_Å": {"Zn–Ge": 2.42, "Cd–Ge": 2.59, "K–K": 3.56}, "neighbours": {"K": "7 K at 3.56 to 4.34 Å, 4 Ge at 3.56 to 3.75 Å, 2 Cd at 3.70 and 3.96 Å and 2 Zn at 3.74 and 3.94 Å", "Cd": "2 Ge at 2.59 Å (180° apart), 2 Zn at 3.08 Å and 8 K (4 at 3.70 and 4 at 3.96 Å)", "Zn": "2 Ge at 2.42 Å (180° apart), 2 Cd at 3.08 Å and 8 K (4 at 3.74 and 4 at 3.94 Å)", "Ge": "1 Zn at 2.42 Å, 1 Cd at 2.59 Å (Zn–Ge–Cd 76°) and 8 K at 3.56 to 3.75 Å"}, "lowest_mixture_of_other_formulas": [{"formula": "K2CdGe", "space_group": "Cmcm", "share_of_atoms": 0.5, "formation_energy_eV_per_atom": -0.211, "structure_is_by_analogy": true}, {"formula": "K2ZnGe", "space_group": "Cmcm", "share_of_atoms": 0.5, "formation_energy_eV_per_atom": -0.208, "structure_is_by_analogy": true}], "energy_above_that_mixture_meV_per_atom": 2}, "notes_on_the_results": {"notes": ["With a gap as narrow as this crystal's, r²SCAN can put the wrong valley lowest, as it does in Ge.", "The formation energy is relative to bcc K, hcp Cd, hcp Zn and diamond Ge.", "No moments survive from a start with parallel spins.", "The band gap is indirect, from the zone-boundary point k = (0, 1, 0) to a point near k = (0.08, 0, −0.03). The least direct gap lies at Γ. Here k is in the reciprocal axes of the conventional cell.", "In r²SCAN, a gap as narrow as this crystal's is often half the real one, or less."]}, "run_times": {"relaxation_and_ground_state": ["The learned potential PET-MAD, first guess at the structure, which DFT may not use (8 atoms): 10 s on 4 vCPUs (AMD EPYC).", "r²SCAN single point, 5 runs (8 atoms): from 7 s (48 k-points, light settings) to 18 s (192 k-points) on 4 vCPUs (AMD EPYC), summing to 58 s.", "r²SCAN relaxation (8 atoms, 80 k-points, 5 steps): 9 s on 16 vCPUs (AMD EPYC).", "r²SCAN single point with band energies (8 atoms, 96 k-points, bands at 149 k-points): 8 s on 16 vCPUs (AMD EPYC).", "r²SCAN single point with band energies, 2 runs (8 atoms, 96 k-points, bands at 10 k-points): 10 to 11 s each on 4 vCPUs (AMD EPYC).", "Together these used 10 vCPU-minutes."]}}